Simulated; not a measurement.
{"material": "amorphous Al₀.₆Y₀.₄O₁.₅ on GaN", "family": "amorphous insulators on GaN and silicon carbide", "design": {"channel": "GaN", "host": "Al", "guest": "Y", "share": 0.4, "nitrogen": 0}, "what": "band alignment of amorphous Al₀.₆Y₀.₄O₁.₅ on GaN(0001)", "method": "The line-up is the mean of 10 stacks in r²SCAN, and the insulator's edges are the median of 6 vibrating cells in dielectric-dependent PBE0. All were quenched with the learned potential PET-MAD. The channel's edges are HSE06's, with spin–orbit coupling. The code is our DFT code, but for the channel's lattice and spin–orbit shift and the permittivity, which are VASP's. The interfaces are abrupt, with no interlayer. A stack has a gap if r²SCAN gives it over 0.3 eV at its one k-point. The others are averaged in, and the barriers are unsound if they are the majority. The optical permittivity is from r²SCAN in VASP.", "check_against_measurements": {"summary": "Barriers for holes were compared with 18 photoemission values from three groups, mostly of simple oxides on GaN. A change of insulator within one group's values was 0.63 eV off, against 1.03 eV for predicting no change, but among the metal oxides alone it was hardly better than predicting no change. Barriers for electrons failed the same check (1.6 eV off, no better than no change), and oxynitrides, the interface's own dipole and the other properties are unchecked.", "properties": {"barrier for holes": {"bar": "missed, with an error in a change of 0.63 eV, where 0.5 was allowed and predicting no change gives 1.03", "least_change_taken_as_resolved": "0.65 eV"}}, "failed": {"barrier for electrons": "an error in a change of 1.63 eV, against a bar of 0.50 and 1.60 for predicting no change"}}, "known_limit": "Against 12 measured cases on GaN and SiC, ten of this method's conduction edges were within about 0.8 eV, as often high as low. MgO's was about 3 eV too low, and that of an oxide of Al and Ti 1.5 eV too high. So a change in the barrier for electrons between insulators was no better than predicting none.", "caveats": ["By our own rule, a cell is partly crystallised if its cations' strongest Bragg peak is over half a perfect crystal's. Glassy ones have 0.15 to 0.4 of it, and some lie between.", "The hybrid's gaps of these glasses can miss those of real films by about 2 eV either way. Silica's is 9.9 eV against a measured 8.9 (Afanas'ev and Stesmans, 2000), and MgO's barriers on GaN are 2.3 eV for holes and 0.1 for electrons, against a measured 1.2 and 2.8 (Supardan and colleagues, 2019)."], "against_photoemission": "This very pair wasn't compared. In the check's Al₂O₃ on GaN, the insulator's conduction edge over the channel's valence edge is 0.13 eV above the median of 3 series of measurements (whose values span 0.8 eV), and the barrier for holes is within 0.1 eV of the median of 2 series of measurements (whose values span 0.8 eV). In the check's Al₀.₆₄Ti₀.₃₆O₁.₆₈ on GaN, the insulator's conduction edge over the channel's valence edge is 1.55 eV above one group's measured value, and the barrier for holes is 0.66 eV above one group's measured value. This design may miss by another amount.", "percent_of_stacks_with_a_gap": 100.0, "channel_gap_ev": 3.154, "values": {"electron_barrier_ev": 2.045, "hole_barrier_ev": 1.436, "insulator_gap_ev": 6.634, "density_g_cm3": 3.874, "optical_permittivity": 3.138}, "standard_errors_of_sampling": {"electron_barrier_ev": 0.091, "hole_barrier_ev": 0.097, "insulator_gap_ev": 0.062, "density_g_cm3": 0.036, "optical_permittivity": 0.019}, "partly_crystallised_but_counted_with_the_rest": {"stacks": "0 of 10", "cells_of_the_glass": "0 of 6"}, "definitions": "The barrier for holes is the channel's valence edge less the insulator's, and that for electrons is the insulator's conduction edge less the channel's. By our own rule, the glass's valence edge passes over one filled level for every 20 anions, which in oxides usually puts it 0.2 to 0.7 eV under the highest, and with nitrogen can put it further. Its conduction edge passes over up to as many empty levels that are spread over fewer than ten atoms.", "run_times": ["r²SCAN and HSE06 on the channel's crystal in our DFT code (4 atoms): 11 s on 16 vCPUs (Intel Xeon).", "melt, quench and vibrations of the glass with PET-MAD, 6 runs (110 atoms): 780 to 2,327 s each on 4 vCPUs (AMD EPYC, Intel Xeon).", "r²SCAN relaxation of the glass in our DFT code, 6 runs (110 atoms): 88 to 298 s each on 16 vCPUs (AMD EPYC, Intel Xeon).", "levels of the glass in our DFT code, once with HSE06 and twice with dielectric-dependent PBE0, 6 runs (110 atoms): 151 to 569 s each on 16 vCPUs (AMD EPYC).", "melt and quench of the insulator on the channel with PET-MAD, 10 runs (297 atoms): 624 to 1,749 s each on 16 vCPUs (AMD EPYC, Intel Xeon).", "r²SCAN relaxation of the stack in our DFT code, 10 runs (387 atoms): 371 to 1,001 s each on 16 vCPUs (AMD EPYC, Intel Xeon)."]}